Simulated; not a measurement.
{"formula": "BiZnVO5", "space_group": "P2_1/c", "property": "spin–orbit splittings at the band edges", "method": {"name": "r²SCAN with spin–orbit coupling", "program": "dft", "known_error": "In our tests on 11 semiconductors with no atom heavier than tellurium, r²SCAN's split-off energies were typically 5% under the measured ones (in Carrier and Wei, arXiv:cond-mat/0403409), while its gaps are usually too narrow, and its spin splittings have had only one test against measurement (Sakano et al., arXiv:1205.3005)."}, "notes": ["The bands, and so the gap, were made self-consistent with spin–orbit coupling, with no atom moved.", "The crystal has an inversion, which with time reversal keeps every level twofold, so no band's spins are split.", "Coordinates of k are in the reciprocal axes of the conventional cell.", "The remaining notes are on the crystal's structure and ground state.", "With spin–orbit coupling a gap in r²SCAN is usually too narrow, so it needn't be nearer the real one than the gap without."], "caution": "The crystal's structure or ground state is in some doubt; see the notes after the results.", "values": {"r²SCAN_gap_without_the_coupling_eV": 3.28, "r²SCAN_gap_with_the_coupling_eV": 3.17, "valence_top_at": "near k = (0.42, 0, −0.5)", "conduction_bottom_at": "near k = (0.36, 0, −0.14)", "valence_spin_splitting_meV": 0, "valence_spin_splitting_coefficient_α_eV_Å": 0, "conduction_spin_splitting_meV": 0, "conduction_spin_splitting_coefficient_α_eV_Å": 0}, "structure": {"cell": {"a": 5.266, "b": 11.692, "c": 7.867, "beta": 112.78}, "sites": [["Bi", "4e", 0.0696, 0.0946, 0.1825], ["Zn", "4e", 0.4504, 0.0823, 0.8286], ["V", "4e", 0.1832, 0.6494, 0.9695], ["O", "4e", 0.1589, 0.1729, 0.6358], ["O", "4e", 0.2483, 0.5756, 0.1707], ["O", "4e", 0.2368, 0.0248, 0.9823], ["O", "4e", 0.2936, 0.5692, 0.8252], ["O", "4e", 0.3197, 0.715, 0.51]], "relaxed_in": "r²SCAN", "starting_structure": "a calculated one from the Materials Project"}, "ground_state": {"method": "r²SCAN", "program": "dft", "energy_above_hull_meV_per_atom": 11, "magnetic_order": "none"}, "notes_on_the_results": {"notes": ["Without the coupling, neither edge is a threefold level that lies clear of the other bands, so no split-off energy is given.", "The remaining notes are on the crystal's structure and ground state.", "Learned potentials relaxed some other structures of this formula and put them higher, and DFT didn't calculate them, so one may still be lower.", "The ground state's band edges weren't searched for again with spin–orbit coupling, so its gap with that may be too wide.", "Without spin–orbit coupling, a wide gap in r²SCAN of an oxide of Bi is typically within about 10% of the measured edge of absorption."]}, "run_times": {"this_property": ["r²SCAN+SOC single point with band energies (32 atoms, 24 k-points, with a search for the band edges over many further k-points): 41 s on 16 vCPUs (AMD EPYC)."]}}